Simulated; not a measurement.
{"formula": "Gd2Rh2Cd", "space_group": "Immm", "property": "Bader charges", "method": {"name": "r²SCAN, with Bader's analysis of the density", "program": "our DFT code", "known_error": "In our tests on over 100 crystals, our DFT code's and VASP's mean charges of an element differed by 0.01 e in the median, and by about 0.3 e at most, in perchlorates, where our DFT code's match a calculation with all the electrons."}, "notes": ["A Bader charge is not an oxidation state: in a salt it's usually smaller, and in an alloy it also counts how the atoms share the space.", "Our own script averages the atoms' charges, and gives any maximum of the density on a bond between two like atoms of a non-metal or metalloid to those atoms.", "Electrons between the atoms, as in an electride, count as an atom's unless the density has a maximum there.", "The remaining notes are on the crystal's structure and ground state.", "r²SCAN can choose the wrong magnetic order in a metal."], "structure": {"cell": {"a": 4.42, "b": 5.936, "c": 8.153}, "sites": [["Gd", "4i", 0, 0, 0.2937], ["Rh", "4g", 0, 0.2773, 0], ["Cd", "2b", 0, 0.5, 0.5]], "relaxed_in": "r²SCAN", "starting_structure": "a calculated one from the Alexandria database"}, "values": {"mean_charges_e": {"Gd": 1.45, "Rh": -1.34, "Cd": -0.23}, "mean_basin_volumes_Å3": {"Gd": 18.3, "Rh": 24.4, "Cd": 21.6}}, "ground_state": {"method": "r²SCAN", "program": "our DFT code", "energy_above_hull_meV_per_atom": 1, "magnetic_order": "ferromagnetic"}, "run_times": {"this_property": ["Our DFT code, r²SCAN single point with Bader charges (5 atoms, 1,008 k-points, spin-polarised): 2.9 min on 4 vCPUs (Intel Xeon)."]}}